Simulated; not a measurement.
{"formula": "Fe3(PO4)2·4H2O", "space_group": "P2_1/c", "property": "band gap", "method": {"name": "HSE06, without phonons or spin–orbit coupling", "program": "dft", "known_error": "In our tests on 44 magnetic insulators of 3d metals, HSE06 missed the measured gap, mostly an edge of absorption, by 0.7 eV on average, and was usually too wide."}, "notes": ["Excitations within a partly filled d shell can absorb light far below this gap.", "Coordinates of k are in the reciprocal axes of the conventional cell.", "The remaining notes are on the crystal's structure and ground state.", "r²SCAN+U can choose the wrong magnetic order, or give one to a crystal that really has none."], "structure": {"cell": {"a": 9.263, "b": 4.682, "c": 10.545, "beta": 100.67}, "sites": [["Fe", "2a", 0, 0, 0], ["Fe", "4e", 0.3302, 0.0743, 0.1719], ["H", "4e", 0.0581, 0.0677, 0.6458], ["H", "4e", 0.0906, 0.2119, 0.2626], ["H", "4e", 0.3872, 0.5627, 0.3291], ["H", "4e", 0.4444, 0.2105, 0.908], ["P", "4e", 0.2377, 0.5339, 0.9512], ["O", "4e", 0.0979, 0.1504, 0.4073], ["O", "4e", 0.1006, 0.2433, 0.17], ["O", "4e", 0.1993, 0.71, 0.5313], ["O", "4e", 0.2901, 0.6438, 0.8291], ["O", "4e", 0.3589, 0.1462, 0.533], ["O", "4e", 0.4525, 0.1071, 0.8279]], "relaxed_in": "r²SCAN+U (U = 2.5 eV on Fe)", "starting_structure": "a measured one from the Crystallography Open Database"}, "values": {"band_gap_eV": 4.15, "gap_type": "direct", "valence_top_at": "Γ", "conduction_bottom_at": "Γ", "least_direct_gap_eV": 4.15, "sizes_of_the_largest_moments_within_atomic_spheres_μB": {"Fe": 3.48}}, "measured": ["Measured: ordered moment 4.6 μB (for Fe, neutron diffraction)."], "ground_state": {"method": "r²SCAN+U", "program": "dft", "energy_above_hull_meV_per_atom": 0, "band_gap_eV": 3.5, "magnetic_order": "antiferromagnetic"}, "notes_on_the_results": {"notes": ["The valence bands are as high at the zone-boundary point k = (0.5, 0, −0.5), to within 0.01 eV."]}, "run_times": {"this_property": ["HSE06 single point with band energies (50 atoms, 12 k-points, bands at 4 k-points, spin-polarised): 2.1 min on 16 vCPUs (AMD EPYC)."]}}